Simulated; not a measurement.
{"formula": "MnPtTe4", "space_group": "C2/m", "property": "relaxed structure and formation energy", "method": {"name": "r²SCAN+rVV10", "program": "our DFT code", "known_error": "On layered crystals in our tests, it missed measured formation enthalpies by 0.08 eV per atom and volumes by 1.9% on average. Its competing phases and elements may have used any of our builds. Put on one zero, their energies agreed within 0.13 meV per atom in nine of ten, but about one magnetic run in fifty ended in another state."}, "notes": ["A learned potential took the relaxation's first steps, and DFT finished it. No distortion of lower symmetry was looked for, except any that an order of spins or orbitals brings, so the crystal may be unstable against one.", "The values with spin–orbit coupling rest on a further run, with no atom moved and the spins started along c. All the others leave it out. In our tests on six compounds, our DFT code and VASP differed by 0.01 eV per atom on average in the coupling's effect on the formation energy.", "The hull is built from a list of measured and predicted phases of these elements, in the same method. Most of those were relaxed by a learned potential and then loosely by DFT, which in a few left the potential's cell as it was.", "In our tests the cohesive energies of 22 transition metals missed by 0.4 eV per atom on average, and a compound carries its elements' errors in proportion.", "The states at the Fermi level are averaged over about 0.1 eV.", "A label such as Te1 counts that element's sites, in the structure's order.", "The formation energy is relative to antiferromagnetic δ-Mn (lower in r²SCAN+rVV10 than its usual form), fcc Pt and trigonal Te.", "Our list of phases has no other structure of this formula, so none was compared.", "r²SCAN+rVV10 can give a metal moments that are too large, or that the real one lacks, and can choose the wrong order."], "values": {"formation_energy_eV_per_atom": -0.393, "energy_above_hull_meV_per_atom": 25, "cohesive_energy_eV_per_atom": 3.66, "band_gap_eV": 0.0, "states_at_fermi_level_per_eV_per_atom": 0.32, "unenhanced_sommerfeld_coefficient_mJ_per_K2_per_mol_of_atoms": 0.74, "density_g_per_cm3": 8.18, "volume_Å3_per_atom": 25.73, "magnetic_order": "antiferromagnetic", "kind_of_order_is_decided_in_this_method": true, "net_moment_μB_per_formula_unit": 0.0, "formation_energy_with_spin_orbit_eV_per_atom": -0.381, "band_gap_with_spin_orbit_eV": 0.0, "states_at_fermi_level_with_spin_orbit_per_eV_per_atom": 0.33, "dimensions_of_bonding": 2, "is_polar": false, "nearest_neighbours_Å": {"Pt–Te": 2.69, "Mn–Te": 2.73}, "neighbours": {"Mn": "6 Te (2 at 2.73 and 4 at 2.74 Å) [MnTe₆ octahedron, angles 84 to 96°]", "Pt": "6 Te (4 at 2.69 and 2 at 2.72 Å) [PtTe₆ octahedron, angles 84 to 96°]", "Te1": "2 Pt at 2.69 Å and 1 Mn at 2.73 Å", "Te2": "1 Pt at 2.72 Å and 2 Mn at 2.74 Å"}, "shortest_distances_of_other_pairs_Å": {"Mn–Mn": 3.99, "Pt–Pt": 3.99}, "lowest_mixture_of_other_formulas": [{"formula": "PtTe2", "space_group": "P-3m1", "share_of_atoms": 0.5, "formation_energy_eV_per_atom": -0.427, "structure_is_from": "the Materials Project"}, {"formula": "MnTe2", "space_group": "P-3m1", "share_of_atoms": 0.5, "formation_energy_eV_per_atom": -0.41, "structure_is_by_analogy": true}], "energy_above_that_mixture_meV_per_atom": 25}, "structure": {"cell": {"a": 12.946, "b": 3.988, "c": 6.974, "beta": 120.98}, "sites": [["Mn", "2a", 0, 0, 0], ["Pt", "2d", 0, 0.5, 0.5], ["Te", "4i", 0.1261, 0, 0.7844], ["Te", "4i", 0.369, 0, 0.7044]], "relaxed_in": "r²SCAN+rVV10", "before_relaxation": {"source": "a calculated one from the Alexandria database", "space_group": "C2/m", "cell": {"a": 13.236, "b": 4.005, "c": 6.957, "beta": 121.5}, "sites": [["Mn", "2a", 0, 0, 0], ["Pt", "2d", 0, 0.5, 0.5], ["Te", "4i", 0.1242, 0, 0.7949], ["Te", "4i", 0.3743, 0, 0.71]]}}, "notes_on_the_results": {"notes": ["Through its 6 Te, Mn shares edges with 2 Mn and 4 Pt. Through its 6 Te, Pt shares edges with 4 Mn and 2 Pt.", "The strongest bonds, judged by their lengths, form layers, and the shortest contact between those is Te–Te at 3.46 Å.", "The MnTe₂ in the mixture lies 5 meV per atom below a measured form, which is in space group Pa-3 (COD 1011352)."]}, "run_times": {"relaxation_and_ground_state": ["The learned potential PET-OMat, first guess at the structure, which DFT may not use (6 atoms): 12 s on 4 vCPUs (AMD EPYC).", "Our DFT code, r²SCAN+rVV10 single point (6 atoms, 60 k-points, spin-polarised): 11 s on 4 vCPUs (AMD EPYC).", "Our DFT code, r²SCAN+rVV10 single point, 9 runs (spin-polarised, light settings): from 8 s (6 atoms, 360 k-points) to 25 s (12 atoms, 180 k-points) on 16 vCPUs (AMD EPYC), summing to 2.0 min.", "Our DFT code, r²SCAN+rVV10 relaxation, 5 runs (spin-polarised): from 23 s (6 atoms, 288 k-points, 8 steps) to 52 s (12 atoms, 320 k-points, 5 steps) on 16 vCPUs (AMD EPYC), summing to 3.0 min.", "Our DFT code, r²SCAN+rVV10 single point with band energies (12 atoms, 320 k-points, bands at 237 k-points, spin-polarised): 40 s on 16 vCPUs (AMD EPYC).", "Our DFT code, r²SCAN+rVV10 single point with density of states (12 atoms, 100 k-points, 800-point k-mesh for the density of states, spin-polarised): 41 s on 16 vCPUs (AMD EPYC).", "Our DFT code, r²SCAN+rVV10+SOC single point with density of states (12 atoms, 100 k-points, 800-point k-mesh for the density of states): 2.3 min on 16 vCPUs (AMD EPYC).", "Together these used 2.3 vCPU-hours."]}}